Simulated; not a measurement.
{"formula": "MnAl2TeO8", "space_group": "Cmmm", "property": "magnetic ground state among collinear orders", "method": {"name": "r²SCAN+U (U = 1.7 eV on Mn)", "program": "dft", "known_error": "On oxides and halides with a U in our tests, it told rightly whether a magnet has a net moment or is an antiferromagnet in 158 of 184, missed measured ordered moments by 0.3 μB on average, and gave an order to 10 of 11 that really have none. Its competing phases and elements may have used one too. Put on one zero, their energies agreed within 0.13 meV per atom in nine of ten, but about one magnetic run in fifty ended in another state."}, "notes": ["The moments are spins alone, and a site's is that within a sphere whose radius is about 0.4 of its atom's shortest bond.", "The values with spin–orbit coupling rest on a further run, with no atom moved and the spins started along c. All the others leave it out.", "In our tests on oxides, the gap in r²SCAN with a U missed measured ones by 0.5 eV on average, and was about as often too wide as too narrow."], "caution": "Some of these results are doubtful; see the notes after them.", "values": {"magnetic_order": "antiferromagnetic", "kind_of_order_is_decided_in_this_method": true, "net_moment_μB_per_formula_unit": 0.0, "site_moments_μB": {"Mn": [2.59, -2.59]}, "with_spin_orbit": {"sizes_of_spin_moments_μB": {"Mn": 2.59}}, "without_it_on_the_same_k_points": {"sizes_of_spin_moments_μB": {"Mn": 2.59}}, "list_of_orders": [{"order": "the ground state's order (spins opposed in half of the Mn–Mn pairs at 4.45 Å and all at 5.83 Å)", "energy_meV_per_magnetic_atom": -4.8}, {"order": "spins opposed in half of the Mn–Mn pairs at 4.45 Å and none at 5.83 Å", "energy_meV_per_magnetic_atom": -4.8}, {"order": "spins opposed in all of the Mn–Mn pairs at 4.45 Å and all at 5.83 Å", "energy_meV_per_magnetic_atom": -1.8}, {"order": "spins opposed in all of the Mn–Mn pairs at 4.45 Å and none at 5.83 Å", "energy_meV_per_magnetic_atom": -1.6}, {"order": "parallel spins", "energy_meV_per_magnetic_atom": 0}]}, "structure": {"cell": {"a": 6.172, "b": 6.412, "c": 5.829}, "sites": [["Mn", "2a", 0, 0, 0], ["Al", "4l", 0, 0.5, 0.2395], ["Te", "2d", 0, 0, 0.5], ["O", "4g", 0.3037, 0, 0], ["O", "4h", 0.3097, 0, 0.5], ["O", "8n", 0, 0.1951, 0.2498]], "relaxed_in": "r²SCAN+U (U = 1.7 eV on Mn)", "starting_structure": "a calculated one from the Alexandria database"}, "ground_state": {"method": "r²SCAN+U", "program": "dft", "energy_above_hull_meV_per_atom": 40}, "notes_on_the_results": {"notes": ["By their coarse meshes of k-points, the list's energies can be several meV off.", "Spins are opposed in half of the Mn–Mn pairs at 4.45 Å and in all at 5.83 Å. The spins form alternating (111) layers, 3.5 Å apart.", "This is the lowest state found from seven collinear starts. The list's distances and energies, per Mn, are from rougher runs with fewer k-points, on the structure relaxed from parallel spins. With the full k-points, and relaxed only where that promised a gain, this state lies 4.5 meV per Mn below parallel spins. Relaxing this order promised next to no gain, so its structure is the one to which the parallel start relaxed. The list leaves out further states, from −0.6 up."]}}